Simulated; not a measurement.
{"formula": "Sc4C2TeS", "space_group": "P-6m2", "property": "optical response and colour of a metal", "method": {"name": "r²SCAN", "program": "dft", "known_error": "In our tests on 21 metals, its reflectance near 633 nm missed the measured one by 4 percentage points in the median, but by 19 to 28 in copper, TiN and AuAl₂, and in an earlier test by 38 in VN."}, "notes": ["The spectrum is that of independent particles, without local fields or spin–orbit coupling. The free electrons' damping isn't calculated, but taken as 0.1 eV. The transitions between bands are smeared by 0.1 eV, and their lifetimes, which would smooth peaks and dips, are left out.", "A reflectance is a flat surface's at normal incidence, and the colour is that of its mirror reflection in daylight. They and ε are means over polarisations. The film is free-standing and has that mean ε, and the sunlight is AM1.5G. The sphere is far smaller than the wavelength, and a value for a range is a mean over photon energy. The dip is the lowest clear local minimum from 390 to 750 nm, and its place is only rough.", "The lowest plasmon is taken as the first energy at which ε₁ rises through zero with an ε₂ under 2, or under 5 if that zero is sharp. The strongest peak of energy loss can lie far higher."], "values": {"unscreened_plasma_energy_of_free_electrons_eV": 2.77, "least_unscreened_plasma_energy_over_polarisations_eV": 0.33, "polarisation_of_plasmon_and_onset": "across c", "lowest_plasmon_eV": 1.4, "interband_onset_eV": null, "width_of_clear_window_above_plasmon_eV": 0.0, "reflectance_percent": {"450 nm": 34, "550 nm": 39, "633 nm": 35, "650 nm": 34}, "permittivity_at_633_nm": {"ε1": 11, "ε2": 7.8}, "dip_in_reflectance": {"wavelength_nm": 400, "reflectance_percent": 30}, "interband_ε2": {"0.5 eV": 6.7, "0.75 eV": 8.5, "1 eV": 9.5, "1.25 eV": 6.4, "1.5 eV": 3.4, "2 eV": 7.9, "3 eV": 7.6, "5 eV": 8.4}, "colour_CIELAB": {"L*": 68, "a*": -7, "b*": 4, "C*": 8}, "sunlight_absorbed_by_an_opaque_piece_percent": 63, "daylight_through_a_10_nm_film_percent": 36, "width_of_hyperbolic_range_eV": 0.0, "absorption_of_a_small_sphere_in_water_um2_per_um3": {"400 to 700 nm": 12, "700 to 1350 nm": 7.5}, "mean_interband_ε2_from_800_to_2500_nm": 7.3}, "structure": {"cell": {"a": 3.501, "c": 12.613}, "sites": [["Sc", "2g", 0, 0, 0.3626], ["Sc", "2h", "1/3", "2/3", 0.1727], ["C", "2i", "2/3", "1/3", 0.2642], ["Te", "1a", 0, 0, 0], ["S", "1d", "1/3", "2/3", 0.5]], "relaxed_in": "r²SCAN", "starting_structure": "a calculated one from the Open Quantum Materials Database"}, "ground_state": {"method": "r²SCAN", "program": "dft", "energy_above_hull_meV_per_atom": 7, "magnetic_order": "none"}, "notes_on_the_results": {"notes": ["The free electrons' plasma energy is 2.77 eV (3.4 across c and 0.3 along c). The plasmon is given for light polarised across c, where the crystal conducts best. That polarisation's ε₁ first rises through zero at 0.75 eV, but with an ε₂ of 15 that is too damped to count as a plasmon. The lowest zero that is sharp, or has little loss, is the plasmon at 1.40 eV. By axis, the lowest plasmons are: 1.40 eV (a zero at 0.75 eV is too damped) across c and 0.54 eV along c.", "Up to 8 eV, the mean ε₂ of the transitions between bands has local peaks of 10 at 0.9 eV, 13 at 2.4 eV, 10 at 4.2 eV and 8.3 at 7.0 eV. For light polarised across c, the ε₂ of the transitions between bands is already over 1 at 0.3 eV, the lowest energy that is looked at, so no onset is given. It is over 1 at the plasmon, so no clear window, in which it would stay under 1, opens there.", "At 633 nm, by axis, ε is 8.1 + 7.1i across c and 18 + 9.2i along c. Depending on the polarisation, it reflects 31% across c and 41% along c, a contrast of 10 points.", "Between 0.5 and 5 eV, a small sphere of it in water absorbs with its most prominent peak at 1.35 eV, where its cross-section for each volume is 17 μm² per μm³ and ε is −1.6 + 4.9i for the polarisation that absorbs most. By 5 eV that cross-section has risen further, to 41. The sphere's plasmon needs ε₁ near −3.5 and a small ε₂.", "From 1.05 eV to 1.39 eV, ε₁ is negative for one polarisation and positive for another, and that is the widest of several such stretches. But to count as hyperbolic it has to be larger in size than ε₂ in both, and no such range is 0.05 eV wide. Within that stretch it comes nearest at 1.28 eV, where ε is −3.9 + 7.5i across c and 16 + 2.2i along c."]}, "run_times": {"this_property": ["r²SCAN single point with independent-particle optics (8 atoms, 576 k-points, 61 empty bands, k·p interpolation between the k-points): 21 min on 4 vCPUs (AMD EPYC)."]}}